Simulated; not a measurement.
{"formula": "C36H28CuN2O2", "space_group": "P-1", "property": "orbital make-up of the electronic states", "method": {"name": "r²SCAN+rVV10, with Löwdin's projections of the states", "program": "our DFT code", "known_error": "In our tests on 61 crystals, our DFT code and VASP agreed within 0.05 eV on a centre and 1 point on a share nine times in ten, but another choice of orbitals often changes a share by 10 to 60% of itself, and typically moves a centre by 0.1 eV, or by 0.3 for an early metal's d and 0.7 for a metal's p."}, "notes": ["Our DFT code projects the states on free atoms' orbitals, made orthogonal by Löwdin's method, and our own script averages over energy, so counts and shares are approximate.", "A shell's centre is the mean energy of the middle 80% of its filled states, over all its element's atoms, and its marks are the means around their 10% and 90% points. Its count includes its share of the bonds, so a formally empty shell has one too.", "Energies are from the valence-band top, and states are counted down to −12 eV. A shell may have gaps between its marks, so its centre is a mean and needn't be a level. Weight in a distant band can pull a mark far out, and the centre too.", "The shares of the highest filled and the lowest empty state are means over any states that are degenerate with them. Those within 0.3 eV can differ, since a flatter band nearby can outweigh that state.", "The rest of the states lies in shells that aren't named, such as most elements' outer s, or in no orbital, as between the atoms. Most metals' empty p shells aren't projected on, so their neighbours' counts and shares take in part of that weight.", "The remaining notes are on the crystal's structure and ground state.", "r²SCAN binds monovalent Cu in oxides too weakly against divalent Cu and the metal, by about 0.1 eV for each Cu atom in our test against measurement. So it makes Cu₂O unstable against CuO and Cu, though the real one is stable.", "Without a U, the gap in r²SCAN+rVV10 of a compound with moments on an open d shell can be several times too narrow.", "r²SCAN+rVV10 can choose the wrong magnetic order, or give one to a crystal that really has none."], "caution": "Some of these results are doubtful; see the notes after them.", "structure": {"cell": {"a": 7.208, "b": 9.428, "c": 10.49, "alpha": 103.26, "beta": 96.51, "gamma": 106}, "sites": [["N", "2i", 0.1407, 0.9391, 0.8578], ["H", "2i", 0.0443, 0.6185, 0.5711], ["H", "2i", -0.0216, 0.6571, 0.8744], ["H", "2i", 0.1379, 0.4553, 0.863], ["H", "2i", 0.2491, 0.6656, 0.4096], ["H", "2i", 0.2601, 0.9693, 0.6957], ["H", "2i", 0.2477, 0.3639, 0.3312], ["H", "2i", 0.3248, 0.7699, 0.2181], ["H", "2i", 0.3172, 0.2234, 0.1495], ["H", "2i", 0.3325, 0.4811, 0.1033], ["H", "2i", 0.3784, 0.1008, 0.5902], ["H", "2i", 0.4526, 0.2177, 0.4112], ["H", "2i", 0.4357, 0.3804, 0.8741], ["H", "2i", 0.4756, 0.0242, 0.1405], ["H", "2i", 0.4766, 0.5706, 0.2648], ["Cu", "1a", 0, 0, 0], ["C", "2i", 0.0031, 0.2556, 0.5697], ["C", "2i", 0.0503, 0.3221, 0.4656], ["C", "2i", 0.0717, 0.1087, 0.7269], ["C", "2i", 0.0865, 0.8657, 0.2121], ["C", "2i", 0.121, 0.1731, 0.6181], ["C", "2i", 0.1324, 0.6819, 0.8672], ["C", "2i", 0.1606, 0.7284, 0.371], ["C", "2i", 0.1654, 1.0053, 0.7616], ["C", "2i", 0.2037, 0.7855, 0.2663], ["C", "2i", 0.2116, 0.3112, 0.4104], ["C", "2i", 0.223, 0.5692, 0.8616], ["C", "2i", 0.2378, 0.8277, 0.8613], ["C", "2i", 0.2829, 0.1613, 0.5571], ["C", "2i", 0.3273, 0.2289, 0.4562], ["C", "2i", 0.4214, 0.5994, 0.8528], ["C", "2i", 0.4372, 0.861, 0.8568], ["C", "2i", 0.4731, 0.2522, 0.1465], ["C", "2i", 0.4827, 0.5241, 0.1602], ["O", "2i", 0.1351, 0.9126, 0.1108]], "relaxed_in": "r²SCAN+rVV10", "starting_structure": "a measured one from the Crystallography Open Database"}, "values": {"filled_shells": {"N 2p": {"electrons_per_atom": 3.6, "centre_eV": -5.35, "lower_mark_eV": -9.5, "upper_mark_eV": -1.3}, "H 1s": {"electrons_per_atom": 0.7, "centre_eV": -6.18, "lower_mark_eV": -10.1, "upper_mark_eV": -3.7}, "Cu 3d": {"electrons_per_atom": 9.3, "centre_eV": -2.76, "lower_mark_eV": -5.1, "upper_mark_eV": -1.6}, "C 2p": {"electrons_per_atom": 2.8, "centre_eV": -5.33, "lower_mark_eV": -9.7, "upper_mark_eV": -1.6}, "O 2p": {"electrons_per_atom": 4.7, "centre_eV": -4.46, "lower_mark_eV": -8.4, "upper_mark_eV": -1.0}}, "shares_within_0.3_eV_of_the_valence_band_top_percent": {"C 2p": 45, "O 2p": 21, "Cu 3d": 14, "N 2p": 14, "H 1s": 2, "the rest": 4}, "shares_within_0.3_eV_of_the_conduction_band_bottom_percent": {"Cu 3d": 52, "O 2p": 17, "N 2p": 11, "C 2p": 8, "H 1s": 3, "the rest": 9}, "shares_of_the_highest_filled_state_percent": {"C 2p": 36, "O 2p": 22, "Cu 3d": 19, "N 2p": 15, "H 1s": 3, "the rest": 6}, "shares_of_the_lowest_empty_state_percent": {"Cu 3d": 51, "O 2p": 17, "N 2p": 11, "C 2p": 9, "H 1s": 3, "the rest": 9}, "other_spins_edge_below_the_valence_band_top_eV": 0.11, "other_spins_edge_above_the_conduction_band_bottom_eV": 0.43, "top_and_bottom_have_opposite_spins": true}, "ground_state": {"method": "r²SCAN+rVV10", "program": "our DFT code", "energy_above_hull_meV_per_atom": 179, "magnetic_order": "ferromagnetic", "kind_of_order_is_decided_in_this_method": false}, "notes_on_the_results": {"notes": ["What a shell has below the lowest energy that is counted, as in the 2s bands of N, O and F, is left out, so its count can be short. That limit may run through a band here, so the marks and centres of H 1s may depend on it.", "The remaining notes are on the crystal's structure and ground state.", "Its volume ends 7% smaller and its cell's b ends 8% shorter than in the measured structure from which it began. The calculation leaves out thermal and zero-point expansion.", "The magnetic order is undecided, since the lowest states are too close to rank with confidence. The spins lie 7.2 Å or more apart and hardly couple, so they would be paramagnetic at all but the lowest temperatures."]}, "run_times": {"this_property": ["Our DFT code, r²SCAN+rVV10 single point with density of states (69 atoms, 36 k-points, 336-point k-mesh for the density of states, spin-polarised): 9.2 min on 16 vCPUs (Intel Xeon)."]}}